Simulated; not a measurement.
{"formula": "NiSCl", "space_group": "Pmmn", "property": "magnetic ground state among collinear orders", "method": {"name": "r²SCAN+rVV10", "program": "dft", "known_error": "On oxides and halides that come out as metals without a U in our tests, it told rightly whether a magnet has a net moment or is an antiferromagnet in 25 of 44, and gave moments to 32 of 38 that have no magnetic order. Its competing phases and elements may have used any of our builds. Put on one zero, their energies agreed within 0.13 meV per atom in nine of ten, but about one magnetic run in fifty ended in another state."}, "notes": ["The moments are spins alone, and a site's is that within a sphere whose radius is about 0.4 of its atom's shortest bond.", "Plain r²SCAN's moments in the antiferromagnetic metals that we tested were about right where the measured ones are large, but 1 to 2 μB too high where those are about 2 μB or less. Plain r²SCAN also gives moments, small or large, to many metals that have no magnetic order.", "Without a U, r²SCAN+rVV10 can turn an insulating oxide or halide with moments into a metal."], "caution": "Some of these results are doubtful; see the notes after them.", "structure": {"origin_choice": 2, "cell": {"a": 3.229, "b": 4.827, "c": 6.89}, "sites": [["Ni", "2a", 0.25, 0.25, 0.1259], ["S", "2b", 0.25, 0.75, 0.0936], ["Cl", "2b", 0.25, 0.75, 0.646]], "relaxed_in": "r²SCAN+rVV10", "starting_structure": "a calculated one, made by putting other elements into a structure from the Materials Project or the Crystallography Open Database and relaxing it with the learned potential PET-OMat"}, "values": {"magnetic_order": "antiferromagnetic", "kind_of_order_is_decided_in_this_method": true, "net_moment_μB_per_formula_unit": 0.0, "site_moments_μB": {"Ni": [0.51, -0.51]}, "list_of_orders": [{"order": "the ground state's order (spins opposed in all of the Ni–Ni pairs at 3.22 Å, half at 3.39 Å, all at 4.82 Å and all at 6.89 Å)", "energy_meV_per_magnetic_atom": -18.7}, {"order": "spins opposed in all of the Ni–Ni pairs at 3.22 Å, half at 3.39 Å, all at 4.82 Å and half at 6.89 Å", "energy_meV_per_magnetic_atom": -17.3}, {"order": "spins opposed in none of the Ni–Ni pairs at 3.22 Å, half at 3.39 Å, all at 4.82 Å and all at 6.89 Å", "energy_meV_per_magnetic_atom": -15.6}, {"order": "spins opposed in all of the Ni–Ni pairs at 3.22 Å, half at 3.39 Å, all at 4.82 Å and none at 6.89 Å", "energy_meV_per_magnetic_atom": -15.4}, {"order": "no moments", "energy_meV_per_magnetic_atom": 0}]}, "ground_state": {"method": "r²SCAN+rVV10", "program": "dft", "energy_above_hull_meV_per_atom": 154}, "notes_on_the_results": {"notes": ["By their coarse meshes of k-points, the list's energies can be several meV off.", "Spins are opposed in all of the Ni–Ni pairs at 3.23 Å and in half at 3.38 Å. The pairs that S bridges at over 140° are Ni–S–Ni at 4.83 Å (169°), all opposed.", "This is the lowest state found from 18 collinear starts. The list's distances and energies, per Ni, are from rougher runs with fewer k-points, on the structure relaxed from parallel spins. With the two compared states relaxed and with the full k-points, this state lies 22 meV per Ni below the state without moments. The list leaves out further states, from −11.5 up."]}}